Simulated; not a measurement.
{"formula": "Sr2CuZn2P3", "space_group": "P6_3/mmc", "property": "spin–orbit splittings at the band edges", "method": {"name": "r²SCAN with spin–orbit coupling", "program": "dft", "known_error": "In our tests on 11 semiconductors with no atom heavier than tellurium, r²SCAN's split-off energies were typically 5% under the measured ones (in Carrier and Wei, arXiv:cond-mat/0403409), while its gaps are usually too narrow, and its spin splittings have had only one test against measurement (Sakano et al., arXiv:1205.3005)."}, "notes": ["The bands, and so the gap, were made self-consistent with spin–orbit coupling, with no atom moved.", "The crystal has an inversion, which with time reversal keeps every level twofold, so no band's spins are split."], "caution": "The crystal's structure or ground state is in some doubt; see the notes after the results.", "structure": {"cell": {"a": 4.092, "c": 22.682}, "sites": [["Sr", "4e", 0, 0, 0.1564], ["Cu", "2c", "1/3", "2/3", 0.25], ["Zn", "4f", "1/3", "2/3", 0.5405], ["P", "2d", "1/3", "2/3", 0.75], ["P", "4f", "1/3", "2/3", 0.0701]], "relaxed_in": "r²SCAN", "starting_structure": "a calculated one, made by putting other elements into a structure from the Materials Project or the Crystallography Open Database and relaxing it with the learned potential PET-OMat"}, "values": {"r²SCAN_gap_without_the_coupling_eV": 0.36, "r²SCAN_gap_with_the_coupling_eV": 0.35, "valence_top_at": "Γ", "conduction_bottom_at": "M", "valence_spin_splitting_meV": 0, "valence_spin_splitting_coefficient_α_eV_Å": 0, "conduction_spin_splitting_meV": 0, "conduction_spin_splitting_coefficient_α_eV_Å": 0}, "ground_state": {"method": "r²SCAN", "program": "dft", "energy_above_hull_meV_per_atom": 0, "magnetic_order": "none"}, "notes_on_the_results": {"notes": ["Without the coupling, neither edge is a threefold level that lies clear of the other bands, so no split-off energy is given.", "The remaining notes are on the crystal's structure and ground state.", "In r²SCAN, a gap as narrow as this crystal's is often half the real one, or less."]}, "run_times": {"this_property": ["r²SCAN+SOC single point with band energies (16 atoms, 98 k-points, with a search for the band edges over many further k-points): 18 s on 16 vCPUs (AMD EPYC)."]}}